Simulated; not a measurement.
{"formula": "Cu3Al", "space_group": "I4/mmm", "property": "electric field gradients and quadrupole couplings", "method": {"name": "r²SCAN", "program": "dft", "known_error": "In our tests on 74 crystals, 83 quadrupole couplings of various elements lay typically 10% from the measured ones, and within 25% four times in five, though small ones can be far off."}, "notes": ["The gradients are for atoms at rest. Vzz is the tensor's principal value of largest size. A coupling is the size of eQVzz/h, for the isotope's tabulated quadrupole moment Q (Stone, IAEA, INDC(NDS)-0833, 2021). A site's number counts its element's sites in the structure's order."], "caution": "Some of these results are doubtful; see the notes after them.", "structure": {"cell": {"a": 3.613, "c": 7.385}, "sites": [["Cu", "2a", 0, 0, 0], ["Cu", "4d", 0, 0.5, 0.25], ["Al", "2b", 0, 0, 0.5]], "relaxed_in": "r²SCAN", "starting_structure": "a calculated one from the Alexandria database"}, "values": {"sites": {"Cu1": {"Vzz_1e21_V_per_m2": -3.11, "asymmetry": 0.03, "Vzz_axis": "along c", "isotope": "63Cu", "quadrupole_coupling_size_MHz": 16.6, "highest_NQR_line_MHz": 8.29}, "Cu2": {"Vzz_1e21_V_per_m2": 0.68, "asymmetry": 0.26, "Vzz_axis": "along c", "isotope": "63Cu", "quadrupole_coupling_size_MHz": 3.62, "highest_NQR_line_MHz": 1.83}, "Al": {"Vzz_1e21_V_per_m2": -0.05, "asymmetry": 0.28, "isotope": "27Al", "quadrupole_coupling_size_MHz": 0.172, "highest_NQR_line_MHz": 0.051}}}, "ground_state": {"method": "r²SCAN", "program": "dft", "energy_above_hull_meV_per_atom": 2, "magnetic_order": "none"}, "notes_on_the_results": {"notes": ["At Cu2, a coarser mesh of k-points changes the gradient by 12%.", "By Löwdin's projections, Cu1's d orbitals hold 9.75 electrons, and dxy + dx²−y² − (dxz + dyz)/2 − dz² is −0.04, with z along the axis of Vzz; Cu2's d orbitals hold 9.75 electrons, and dxy + dx²−y² − (dxz + dyz)/2 − dz² is +0.02, with z along the axis of Vzz. These counts move charge from anions to cations, so they compare only between sites with like neighbours, and to about 0.03 electron. A positive imbalance makes Vzz more positive, but uneven p orbitals, which aren't counted, often outweigh it.", "At Al, a coarser mesh of k-points may change the gradient by up to a quarter, or by 0.04 × 10²¹ V/m² where it is small.", "The remaining notes are on the crystal's structure and ground state.", "The crystal's relaxation began in space group C2/m with 4 atoms in the primitive cell, and ended within 0.03 Å of the higher symmetry of space group I4/mmm."]}, "run_times": {"this_property": ["r²SCAN single point with electric field gradients, 2 runs (4 atoms): 12 s (8,192 k-points) and 25 s (21,296 k-points) on 16 vCPUs (AMD EPYC).", "r²SCAN single point (4 atoms, 4,320 k-points): 28 s on 4 vCPUs (AMD EPYC).", "Together these used 12 vCPU-minutes."]}}